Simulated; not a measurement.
{"formula": "Sr2SmCu2TaO8", "space_group": "P4/mmm", "property": "electric field gradients and quadrupole couplings", "method": {"name": "r²SCAN+U (U = 3 eV on Cu)", "program": "our DFT code", "known_error": "In our tests on 74 crystals, none a known magnet or with a U, 83 quadrupole couplings lay typically 10% from the measured ones, but small ones can be far off, and in four salts with nearly degenerate d orbitals Fe's Mössbauer splittings were mostly 1.6 to 3 times too large."}, "notes": ["The gradients are for atoms at rest. Vzz is the tensor's principal value of largest size. A coupling is the size of eQVzz/h, for the isotope's tabulated quadrupole moment Q (Stone, IAEA, INDC(NDS)-0833, 2021). A site's number counts its element's sites in the structure's order.", "Spin–orbit coupling is left out, which can move the gradients at and beside Ta. In our tests it moved some heavy elements' by next to nothing, and Bi's in Bi₂Se₃ by over half.", "The gradients are those of the magnetic state, whose order, uneven filling of the orbitals or slight distortion can give a site a gradient or an asymmetry that the structure's symmetry forbids. Where it makes a site's atoms differ, the largest is given. An NQR line leaves out the hyperfine field of that order, which would split it.", "Any hyperfine field from the 4f moments of Sm is left out.", "The remaining notes are on the crystal's structure and ground state.", "A real form can lie above another if it is made at high pressure or temperature. DFT can also misrank two forms, as r²SCAN puts rutile above anatase, and hcp Co above bcc.", "Sm is calculated as trivalent, with its 4f electrons held in the core, so their moment and levels are left out. Its PAW file is pslibrary's, regenerated with an added f projector that was set by agreement with VASP.", "Sm's empty 4f level may really lie below the conduction band, and narrow the gap.", "VASP's runs for spin–orbit coupling didn't start from the ground state's filling of the orbitals, and with a U they may have ended in others.", "In our tests on ten oxides and oxychlorides of divalent Cu, the gap in r²SCAN with a U missed measured ones by 0.4 eV on average, and was from 1.0 too narrow to 0.4 too wide.", "The ground state's values with spin–orbit coupling are our DFT code's without it, plus the changes that VASP finds in r²SCAN+U, since our DFT code can't add it with our PAW files that hold 4f electrons in the core.", "r²SCAN+U can choose the wrong magnetic order, or give one to a crystal that really has none."], "caution": "The crystal's structure or ground state is in some doubt; see the notes after the results.", "values": {"sites": {"Sr": {"Vzz_1e21_V_per_m2": 2.63, "asymmetry": 0.0, "isotope": "87Sr", "quadrupole_coupling_size_MHz": 19.4, "highest_NQR_line_MHz": 3.23}, "Sm": {"Vzz_1e21_V_per_m2": null}, "Cu": {"Vzz_1e21_V_per_m2": -13.8, "asymmetry": 0.0, "Vzz_axis": "along c (towards a neighbouring O)", "isotope": "63Cu", "quadrupole_coupling_size_MHz": 73.5, "highest_NQR_line_MHz": 36.7}, "Ta": {"Vzz_1e21_V_per_m2": -9.53, "asymmetry": 0.0, "isotope": "181Ta", "quadrupole_coupling_size_MHz": 731, "highest_NQR_line_MHz": 157}, "O1": {"Vzz_1e21_V_per_m2": -0.92, "asymmetry": 0.19, "isotope": "17O", "quadrupole_coupling_size_MHz": 0.568, "highest_NQR_line_MHz": 0.169}, "O2": {"Vzz_1e21_V_per_m2": -0.42, "asymmetry": 0.0, "isotope": "17O", "quadrupole_coupling_size_MHz": 0.262, "highest_NQR_line_MHz": 0.079}, "O3": {"Vzz_1e21_V_per_m2": 9.52, "asymmetry": 0.17, "isotope": "17O", "quadrupole_coupling_size_MHz": 5.89, "highest_NQR_line_MHz": 1.76}}}, "structure": {"cell": {"a": 3.91, "c": 11.632}, "sites": [["Sr", "2g", 0, 0, 0.2995], ["Sm", "1a", 0, 0, 0], ["Cu", "2h", 0.5, 0.5, 0.143], ["Ta", "1d", 0.5, 0.5, 0.5], ["O", "2e", 0, 0.5, 0.5], ["O", "2h", 0.5, 0.5, 0.3314], ["O", "4i", 0, 0.5, 0.1283]], "relaxed_in": "r²SCAN+U (U = 3 eV on Cu)", "starting_structure": "a calculated one from the Materials Project"}, "ground_state": {"method": "r²SCAN+U", "program": "our DFT code", "energy_above_hull_meV_per_atom": 19, "magnetic_order_without_4f_moments": "antiferromagnetic"}, "notes_on_the_results": {"notes": ["In 10²¹ V/m², Vzz comes out as −4.54 (asymmetry 0.00) at Sm. That isn't given as a value, since the 4f electrons are frozen as a round shell, which leaves out their own gradient.", "By Löwdin's projections, Cu's d orbitals hold 9.32 electrons, and dxy + dx²−y² − (dxz + dyz)/2 − dz² is −0.56, with z along the axis of Vzz. These counts move charge from anions to cations, so they compare only between sites with like neighbours, and to about 0.03 electron. A positive imbalance makes Vzz more positive, but uneven p orbitals, which aren't counted, often outweigh it.", "The remaining notes are on the crystal's structure and ground state.", "The crystal lies 19 meV per atom above another structure of this formula, one from the Materials Project in space group I4/mcm.", "The electrons with a U may settle in several states, and this is the lowest that a search found in this cell."]}, "run_times": {"this_property": ["Our DFT code, r²SCAN+U single point with electric field gradients (28 atoms, 100 k-points, spin-polarised): 26 s on 16 vCPUs (AMD EPYC).", "Our DFT code, r²SCAN+U single point (28 atoms, 100 k-points, spin-polarised): 45 s on 16 vCPUs (AMD EPYC).", "Together these used 19 vCPU-minutes."]}}